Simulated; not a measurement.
{"formula": "PdPtAgBi", "space_group": "F-43m", "property": "plasma frequency and Fermi velocity", "method": {"name": "r²SCAN", "program": "The DFT code and BoltzTraP2 26.3.1", "known_error": "In our tests on 28 metals, its plasma frequencies missed the measured ones by 13% in the median and were mostly too high, most of all in the magnets Fe and FeSn, at 1.7 and 2.6 times the measured."}, "notes": ["BoltzTraP2 interpolated the bands from 104 irreducible k-points. The sums over the Fermi surface are at 300 K, without spin–orbit coupling. The plasma frequency is Drude's, unscreened. All electrons are taken to have one mean free path λ, which isn't calculated. Correlations that make electrons heavier are left out."], "structure": {"cell": {"a": 6.643}, "sites": [["Pd", "4a", 0, 0, 0], ["Pt", "4b", 0.5, 0.5, 0.5], ["Ag", "4c", 0.25, 0.25, 0.25], ["Bi", "4d", 0.75, 0.75, 0.75]], "relaxed_in": "r²SCAN", "starting_structure": "a calculated one from the Alexandria database"}, "values": {"plasma_frequency_eV": 5.46, "rms_fermi_velocity_1e5_m_per_s": 7.01, "resistivity_times_mean_free_path_1e-16_ohm_m2": 12.1}, "ground_state": {"method": "r²SCAN", "program": "dft", "energy_above_hull_meV_per_atom": 86, "magnetic_order": "none"}, "notes_on_the_results": {"notes": ["On their own k-mesh, these sums have 0.43 states per eV and atom at the Fermi level."]}, "run_times": {"this_property": ["r²SCAN single point with band energies, 3 runs (4 atoms, 9×9×9 k-mesh): from 9 s (bands at 45 k-points) to 24 s (bands at 320 k-points) on 4 vCPUs, summing to 44 s.", "BoltzTraP2, band interpolation and Boltzmann transport, 2 runs (4 atoms, 2 bands): 7 s (45 irreducible k-points) and 8 s (104 irreducible k-points) on 4 vCPUs (Intel Xeon).", "Together these used 3.9 vCPU-minutes."]}}